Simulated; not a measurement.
{"formula": "RhPd3Ge4", "space_group": "Pm", "property": "orbital make-up of the electronic states", "method": {"name": "r²SCAN, with Löwdin's projections of the states", "program": "our DFT code", "known_error": "In our tests on 61 crystals, our DFT code and VASP agreed within 0.05 eV on a centre and 1 point on a share nine times in ten, but another choice of orbitals often changes a share by 10 to 60% of itself, and typically moves a centre by 0.1 eV, or by 0.3 for an early metal's d and 0.7 for a metal's p."}, "notes": ["Our DFT code projects the states on free atoms' orbitals, made orthogonal by Löwdin's method, and our own script averages over energy, so counts and shares are approximate.", "A shell's centre is the mean energy of the middle 80% of its filled states, over all its element's atoms, and its marks are the means around their 10% and 90% points. Its count includes its share of the bonds, so a formally empty shell has one too.", "Energies are from the Fermi level, and states are counted down to −12 eV, or −17 for Ge 4s and Ge 4p. A shell may have gaps between its marks, so its centre is a mean and needn't be a level. Weight in a distant band can pull a mark far out, and the centre too.", "Densities of states are of both spins, and are converged to about 5%, except beside narrow peaks and in dips. Those at the Fermi level are averaged over about 0.1 eV, so beside a steep edge they take in its tail.", "The rest of the states lies in shells that aren't named, such as most elements' outer s, or in no orbital, as between the atoms. Most metals' empty p shells aren't projected on, so their neighbours' counts and shares take in part of that weight."], "values": {"filled_shells": {"Rh 4d": {"electrons_per_atom": 8.4, "centre_eV": -3.0, "lower_mark_eV": -5.5, "upper_mark_eV": -1.2}, "Pd 4d": {"electrons_per_atom": 9.2, "centre_eV": -3.93, "lower_mark_eV": -5.9, "upper_mark_eV": -2.2}, "Ge 4s": {"electrons_per_atom": 1.5, "centre_eV": -9.01, "lower_mark_eV": -11.2, "upper_mark_eV": -2.9}, "Ge 4p": {"electrons_per_atom": 2.6, "centre_eV": -3.9, "lower_mark_eV": -7.4, "upper_mark_eV": -1.0}}, "states_at_the_fermi_level_per_eV_per_atom": 0.25, "mean_states_per_eV_per_atom_in_ranges_from_the_fermi_level": {"−1.5 to 0 eV": 0.4, "−0.3 to 0 eV": 0.26, "0 to 0.3 eV": 0.25, "0 to 1.5 eV": 0.31}, "shares_at_the_fermi_level_percent": {"Ge 4p": 41, "Pd 4d": 24, "Rh 4d": 18, "Ge 4s": 12, "the rest": 5}, "states_at_the_fermi_level_per_eV_per_atom_of_its_element": {"Rh 4d": 0.36, "Pd 4d": 0.16, "Ge 4s": 0.059, "Ge 4p": 0.2}}, "structure": {"cell": {"a": 5.731, "b": 3.508, "c": 6.298, "beta": 90.19}, "sites": [["Rh", "1a", 0, 0, 0], ["Pd", "1a", 0.4977, 0, 0.1189], ["Pd", "1b", 0.0043, 0.5, 0.6148], ["Pd", "1b", 0.502, 0.5, 0.503], ["Ge", "1a", 0.3129, 0, 0.7374], ["Ge", "1a", 0.8202, 0, 0.3793], ["Ge", "1b", 0.1812, 0.5, 0.2275], ["Ge", "1b", 0.6992, 0.5, 0.8909]], "relaxed_in": "r²SCAN", "starting_structure": "a calculated one from the Open Quantum Materials Database"}, "ground_state": {"method": "r²SCAN", "program": "our DFT code", "energy_above_hull_meV_per_atom": 0, "magnetic_order": "none"}, "notes_on_the_results": {"notes": ["Within 1.5 eV of the Fermi level the density of states, per eV and atom and averaged over about 0.1 eV, is highest (0.57) at −1.40 eV. Within 1.5 eV of the Fermi level it is lowest (0.25) at +0.05 eV."]}, "run_times": {"this_property": ["Our DFT code, r²SCAN single point with density of states (8 atoms, 360 k-points, 2,508-point k-mesh for the density of states): 54 s on 16 vCPUs (AMD EPYC)."]}}